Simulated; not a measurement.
{"formula": "CsNa2CuO2", "space_group": "I4/mmm", "property": "relaxed structure and formation energy", "method": {"name": "r²SCAN", "program": "dft", "known_error": "On oxides and halides in our tests, it missed measured formation enthalpies by 0.07 eV per atom and volumes by 1% on average. Its competing phases and elements may have used any of our builds. Put on one zero, their energies agreed within 0.13 meV per atom in nine of ten, but about one magnetic run in fifty ended in another state."}, "notes": ["A learned potential took the relaxation's first steps, and DFT finished it. No distortion of lower symmetry was looked for, except any that an order of spins or orbitals brings, so the crystal may be unstable against one.", "The hull is built from a list of measured and predicted phases of these elements, in the same method. Most of those were relaxed by a learned potential and then loosely by DFT, which in a few left the potential's cell as it was.", "In our tests the cohesive energies of 22 transition metals missed by 0.4 eV per atom on average, and a compound carries its elements' errors in proportion.", "The formation energy is relative to bcc Cs, bcc Na, fcc Cu and O₂ molecules.", "Our list of phases has no other structure of this formula, so none was compared.", "r²SCAN binds monovalent Cu in oxides too weakly against divalent Cu and the metal, by about 0.1 eV for each Cu atom in our test against measurement. So it makes Cu₂O unstable against CuO and Cu, though the real one is stable.", "r²SCAN puts Cu's and Ag's filled d levels too high, so such a compound's gap is typically 0.8 to 1.5 eV too narrow, and can close."], "values": {"formation_energy_eV_per_atom": -1.213, "energy_above_hull_meV_per_atom": 1, "cohesive_energy_eV_per_atom": 3.28, "band_gap_eV": 2.35, "gap_is_direct": false, "least_direct_gap_eV": 2.62, "density_g_per_cm3": 4.3, "volume_Å3_per_atom": 17.65, "magnetic_order": "none", "dimensions_of_bonding": 3, "is_polar": false, "nearest_neighbours_Å": {"Cu–O": 1.8, "Na–O": 2.41, "Cs–O": 3.19}, "neighbours": {"Cs": "2 O at 3.19 Å (180° apart) [8 more O at 3.72 Å]", "Na": "4 O at 2.41 Å [NaO₄, with angles of 95 and 146°]", "Cu": "2 O at 1.80 Å (180° apart)", "O": "1 Cu at 1.80 Å, 4 Na at 2.41 Å and 1 Cs at 3.19 Å [OCuNa₄Cs octahedron, angles 73 to 107°]"}, "shortest_distances_of_other_pairs_Å": {"Cs–Cu": 3.26, "Na–Na": 3.26, "Cs–Na": 3.4, "Na–Cu": 3.4}, "lowest_mixture_of_other_formulas": [{"formula": "Na2O", "space_group": "Fm-3m", "share_of_atoms": 0.5, "formation_energy_eV_per_atom": -1.356, "structure_is_from": "the Materials Project"}, {"formula": "CsCuO", "space_group": "Cmcm", "share_of_atoms": 0.5, "formation_energy_eV_per_atom": -1.072, "structure_is_from": "the Materials Project"}], "energy_above_that_mixture_meV_per_atom": 1}, "structure": {"cell": {"a": 4.608, "c": 9.976}, "sites": [["Cs", "2a", 0, 0, 0], ["Na", "4d", 0, 0.5, 0.25], ["Cu", "2b", 0, 0, 0.5], ["O", "4e", 0, 0, 0.3199]], "relaxed_in": "r²SCAN", "before_relaxation": {"source": "a calculated one, made by putting other elements into a structure from the Materials Project or the Crystallography Open Database and relaxing it with the learned potential PET-OMat", "space_group": "I4/mmm", "cell": {"a": 4.68, "c": 10.115}, "sites": [["Cs", "2a", 0, 0, 0], ["Na", "4d", 0, 0.5, 0.25], ["Cu", "2b", 0, 0, 0.5], ["O", "4e", 0, 0, 0.3199]]}}, "notes_on_the_results": {"notes": ["Through its 4 O, Na shares edges with 4 Na, and corners with 4 Na (Na–O–Na 146°). That count leaves out Cs and Cu.", "The relaxed crystal is itself among the listed phases, one from Alexandria.", "No moments survive from a start with parallel spins.", "The band gap is indirect, from the zone-boundary point k = (0, 0, 1) to Γ. The least direct gap lies at the zone-boundary point k = (0.5, 0, 0.5). Here k is in the reciprocal axes of the conventional cell."]}, "run_times": {"relaxation_and_ground_state": ["r²SCAN single point, 2 runs (6 atoms): 9 s (75 k-points, spin-polarised) and 9 s (400 k-points) on 4 vCPUs (Intel Xeon).", "r²SCAN relaxation (6 atoms, 75 k-points, 5 steps): 11 s on 4 vCPUs (Intel Xeon).", "r²SCAN single point with band energies, 2 runs (6 atoms, 75 k-points): 6 s (bands at 18 k-points) and 12 s (bands at 70 k-points) on 4 vCPUs (Intel Xeon).", "Together these used 3.1 vCPU-minutes."]}}